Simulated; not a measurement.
{"material": "amorphous SiO₂/largely crystalline HfO₂ with an oxide layer of 50% Sm and 50% Sr", "family": "dipole layers between amorphous silica and largely crystalline hafnia", "design": {"dopant": "Sm", "codopant": "Sr", "share": 50}, "added_cations_1e14_per_cm2": {"Sm": 3.63, "Sr": 3.63}, "method": "Learned potentials made this structure. NEP89 quenched the two films, and PET-MAD relaxed them, and then, with every mass set to 25 u, melted the middle of the stack at 5000 K, held it at 3200 K for 4.5 ps, cooled it to 1400 K in 9 ps and then to 100 K, and relaxed it. r²SCAN in our DFT code at 500 eV (PAW, Γ point, dipole correction) then relaxed it for up to 12 steps, towards 0.12 eV/Å. Atoms tagged 0 stayed where the potentials put them, and those tagged 2 moved as one body. The undoped stacks' and crystalline oxides' values were calculated beforehand in our DFT code, with the same PAW files. A threshold shift is the vacuum step of a blank, which is the same stack with a layer of HfO₂, less this stack's. The learned potential is poor for open 4f shells, so it melted Y in place of Sm, and only the DFT relaxation tells the two apart. There Sm is trivalent, with its 4f electrons held in the core, so their levels are left out of the gap.", "check_against_measurements": "This method missed its check: for six elements, differences between mean shifts were 0.32 V off, where 0.25 was allowed and predicting no change gives 0.44. That supports a large change's direction, and not its size. The other quantities are unchecked. No measured shift was compared for Sm. Measured with Sr alone, in other stacks: the most negative of five caps of unknown dose (Kirsch et al., Applied Physics Letters, 2008), whose shifts were 0.25 to 0.6 V in size (Sivasubramani et al., VLSI Symposium 2007).", "limits": "There is no silicon channel, gate metal or fixed charge, and the layer was put at the interface by hand. The potentials have no explicit long-range electrostatics. PET-MAD's energies favour large dipoles more than r²SCAN's do, so it probably exaggerates differences between layers. The slab's free faces can set its gap. The melt's height is fixed by an assumed volume for each oxide, which the added thickness mostly repeats.", "note": "This is one small glass. Its step scatters from glass to glass by 0.6 to 1.2 V, depending on the layer, so only the mean of many is a prediction. A state's shares are as our DFT code divides it among the atoms, and another division would give other shares.", "caution": "Some of these results are doubtful; see the notes after them.", "zero_of_the_shifts": "The blank only adds HfO₂ to HfO₂, which should shift nothing, yet its vacuum step lies 0.26 ± 0.05 V from that of the stack with no layer, for an unknown cause. So the zero of these shifts is unsure by about that much, and those from the blank were mostly more negative than the measured ones.", "threshold_shift_of_all_cells_V": {"mean": -0.923, "standard_error": 0.067, "cells": 128, "mean_from_the_stack_with_no_layer": -0.659}, "r2SCAN": {"vacuum_step_hafnia_less_silica_eV": -1.03, "slab_gap_eV": 4.229, "highest_filled_state_shares": {"Si": 0.0, "O": 0.94, "Hf": 0.06, "Sr": 0.0, "Sm": 0.0}, "lowest_empty_state_shares": {"Si": 0.0, "O": 0.38, "Hf": 0.61, "Sr": 0.0, "Sm": 0.0}, "threshold_shift_V": -1.052, "largest_force_left_eV_per_angstrom": 0.095, "dopants": {"Sm": {"effective_coordination_number": 5.37, "oxygen_bond_angstrom": 2.321, "share_of_its_oxygens_on_Si": 0.8, "share_of_its_oxygens_on_Hf": 0.35}, "Sr": {"effective_coordination_number": 5.55, "oxygen_bond_angstrom": 2.518, "share_of_its_oxygens_on_Si": 0.61, "share_of_its_oxygens_on_Hf": 0.39}}, "Si_O_Si_bridges": 39, "oxygens_on_one_Si": 18, "O_O_bonds": 0}, "structure_from_the_learned_potentials": {"cell_angstrom": [10.5, 10.5, 29.0], "elements": "Si Si Si O O Si O Si O O O O O Si O Si O Si O O O Si O O Si O O O O O Si Si Si O Si Si O Si O O O O Si O Si O O O O O Si Si O O O Si Si O O O Si O O Si O O O O O O O O Hf O O O Hf O O O O O O O O O O O Hf Hf O O O O Hf O Hf Hf Hf Hf Hf O O O O Hf O Hf O Hf Hf O O O O Hf O O Hf O Hf Hf Hf O O Hf Hf O Hf Hf O O O O Hf O O O O O O O O O Sr Sm O O O Sr Sm O Sm O O Sm Sr Sr O O O O", "tags": "100000100111101010100010000011111100110000011010001111111110111101101000122212212212222111111221112121211212122211211122211221112212212111221221111111111111111111", "positions_angstrom": [[4.08, 6.373, 11.842], [4.351, 6.326, 8.792], [2.448, 8.462, 7.944], [2.838, 4.144, 6.103], [7.627, 9.33, 5.246], [5.653, 1.527, 7.693], [5.159, 0.772, 9.033], [7.677, 0.293, 5.94], [6.146, 0.677, 6.374], [10.301, 3.851, 12.826], [7.482, 7.557, 12.352], [3.701, 6.352, 10.264], [3.21, 5.324, 12.748], [7.079, 5.138, 6.046], [8.088, 9.954, 11.387], [1.261, 4.443, 6.353], [1.848, 3.8, 10.541], [0.442, 7.311, 6.294], [3.852, 10.034, 10.931], [1.574, 8.473, 6.56], [0.241, 3.421, 5.552], [9.214, 2.897, 5.868], [8.123, 4.986, 12.005], [8.537, 1.519, 5.209], [8.112, 7.9, 5.876], [5.745, 7.101, 8.634], [7.882, 7.853, 7.497], [10.353, 6.924, 7.745], [9.767, 3.815, 10.173], [0.236, 10.203, 11.442], [0.139, 7.456, 9.26], [9.47, 10.051, 10.49], [7.228, 6.209, 11.529], [0.481, 6.073, 10.089], [7.291, 6.694, 8.486], [4.309, 4.074, 6.782], [3.871, 5.09, 16.034], [7.672, 9.105, 12.726], [3.362, 9.729, 8.291], [4.557, 2.524, 7.094], [8.149, 4.062, 5.484], [8.451, 0.153, 7.358], [8.473, 1.536, 8.226], [9.555, 8.548, 9.769], [3.688, 0.241, 9.525], [7.405, 5.312, 7.638], [1.504, 8.351, 9.275], [3.285, 7.091, 7.858], [7.002, 2.208, 8.296], [9.685, 7.836, 5.441], [2.631, 6.186, 16.261], [9.113, 3.703, 11.714], [7.763, 6.472, 9.996], [3.743, 7.793, 12.504], [6.421, 9.881, 13.307], [9.847, 7.949, 14.482], [2.767, 2.519, 11.105], [9.143, 0.885, 9.574], [2.05, 1.637, 12.365], [4.376, 4.826, 8.216], [2.426, 1.368, 13.99], [5.654, 5.839, 11.789], [1.084, 1.081, 14.875], [0.662, 4.461, 9.614], [0.984, 4.418, 7.973], [2.732, 1.54, 9.755], [4.239, 2.863, 11.645], [9.368, 2.627, 7.466], [8.921, 9.15, 13.786], [7.318, 6.586, 5.311], [1.026, 5.926, 5.716], [5.529, 4.662, 5.856], [1.541, 9.914, 19.631], [3.903, 6.468, 21.968], [6.39, 1.221, 23.727], [3.903, 9.967, 21.97], [6.66, 3.232, 19.734], [6.432, 6.468, 21.77], [1.185, 6.464, 21.792], [8.752, 1.485, 16.219], [6.389, 4.719, 23.725], [3.59, 1.214, 23.788], [5.516, 1.266, 20.125], [8.83, 8.215, 23.791], [1.144, 4.714, 23.748], [6.39, 8.224, 23.72], [9.159, 2.961, 21.976], [7.722, 4.852, 19.88], [6.485, 9.764, 19.555], [7.167, 2.673, 16.471], [7.754, 7.977, 16.718], [7.991, 2.408, 18.569], [5.069, 4.721, 20.008], [6.432, 9.974, 21.766], [2.441, 6.465, 23.371], [0.611, 7.723, 13.431], [1.174, 6.71, 19.595], [7.328, 6.244, 15.91], [10.277, 1.212, 22.271], [9.534, 1.193, 18.121], [7.682, 9.966, 23.355], [2.704, 1.101, 20.076], [1.186, 9.966, 21.79], [2.727, 0.024, 17.805], [0.663, 4.69, 19.981], [2.441, 2.963, 23.371], [10.487, 8.336, 20.136], [10.274, 4.712, 22.273], [5.343, 8.161, 20.136], [7.682, 6.465, 23.358], [2.441, 9.965, 23.372], [9.159, 9.963, 21.974], [10.331, 6.768, 18.106], [0.025, 1.216, 20.096], [6.434, 2.964, 21.768], [1.41, 2.799, 19.694], [6.303, 2.816, 14.755], [0.456, 2.598, 17.958], [7.682, 2.962, 23.357], [3.59, 8.215, 23.787], [5.021, 4.717, 22.252], [4.284, 4.706, 18.018], [6.549, 6.468, 19.652], [1.187, 2.959, 21.789], [3.905, 2.966, 21.972], [9.223, 8.438, 18.002], [4.093, 1.25, 18.563], [5.934, 5.944, 17.759], [5.02, 8.219, 22.249], [5.022, 1.217, 22.251], [5.532, 2.969, 17.848], [1.146, 8.216, 23.748], [8.828, 4.712, 23.789], [8.006, 4.428, 16.466], [10.275, 8.215, 22.273], [2.481, 8.205, 19.544], [3.098, 3.146, 18.572], [7.792, 7.942, 19.406], [1.146, 1.216, 23.748], [8.832, 1.211, 23.79], [2.501, 5.89, 17.925], [9.16, 6.464, 21.979], [3.588, 4.716, 23.786], [5.473, 10.373, 17.989], [6.115, 1.251, 11.63], [1.704, 9.708, 16.094], [0.241, 9.96, 17.963], [3.351, 2.531, 14.536], [10.323, 8.604, 15.883], [10.33, 4.659, 17.04], [2.169, 9.371, 12.136], [8.275, 10.224, 18.738], [1.054, 5.54, 13.296], [3.004, 10.278, 14.032], [9.071, 6.539, 14.737], [4.714, 4.118, 14.031], [4.873, 8.516, 14.581], [9.471, 1.269, 13.791], [2.891, 7.736, 15.926], [8.268, 2.374, 11.956], [5.895, 6.207, 14.651], [1.402, 5.545, 15.42]]}, "structure_after_r2SCAN": {"cell_angstrom": [10.5, 10.5, 29.0], "elements": "Si Si Si O O Si O Si O O O O O Si O Si O Si O O O Si O O Si O O O O O Si Si Si O Si Si O Si O O O O Si O Si O O O O O Si Si O O O Si Si O O O Si O O Si O O O O O O O O Hf O O O Hf O O O O O O O O O O O Hf Hf O O O O Hf O Hf Hf Hf Hf Hf O O O O Hf O Hf O Hf Hf O O O O Hf O O Hf O Hf Hf Hf O O Hf Hf O Hf Hf O O O O Hf O O O O O O O O O Sr Sm O O O Sr Sm O Sm O O Sm Sr Sr O O O O", "tags": "100000100111101010100010000011111100110000011010001111111110111101101000122212212212222111111221112121211212122211211122211221112212212111221221111111111111111111", "positions_angstrom": [[4.105, 6.349, 11.789], [4.351, 6.326, 8.792], [2.448, 8.462, 7.944], [2.838, 4.144, 6.103], [7.627, 9.33, 5.246], [5.653, 1.527, 7.693], [5.206, 0.742, 9.004], [7.677, 0.293, 5.94], [6.146, 0.677, 6.374], [10.263, 3.673, 12.694], [7.4, 7.545, 12.275], [3.657, 6.366, 10.235], [3.207, 5.341, 12.687], [7.079, 5.138, 6.046], [8.05, 9.935, 11.267], [1.261, 4.443, 6.353], [1.833, 3.786, 10.491], [0.442, 7.311, 6.294], [3.984, 10.074, 10.894], [1.574, 8.473, 6.56], [0.241, 3.421, 5.552], [9.214, 2.897, 5.868], [8.141, 4.976, 11.995], [8.537, 1.519, 5.209], [8.112, 7.9, 5.876], [5.745, 7.101, 8.634], [7.882, 7.853, 7.497], [10.353, 6.924, 7.745], [9.728, 3.842, 10.08], [0.206, 10.248, 11.399], [0.148, 7.445, 9.256], [9.464, 10.053, 10.426], [7.224, 6.171, 11.481], [0.483, 6.072, 10.086], [7.291, 6.694, 8.486], [4.309, 4.074, 6.782], [4.058, 4.967, 15.74], [7.718, 9.078, 12.618], [3.362, 9.729, 8.291], [4.557, 2.524, 7.094], [8.149, 4.062, 5.484], [8.451, 0.153, 7.358], [8.473, 1.536, 8.226], [9.566, 8.543, 9.74], [3.745, 0.248, 9.491], [7.405, 5.312, 7.638], [1.516, 8.347, 9.288], [3.285, 7.091, 7.858], [7.002, 2.208, 8.296], [9.685, 7.836, 5.441], [2.787, 5.984, 16.082], [9.058, 3.662, 11.599], [7.803, 6.456, 9.974], [3.958, 7.795, 12.424], [6.542, 9.846, 13.328], [10.031, 7.971, 14.23], [2.794, 2.531, 11.003], [9.206, 0.892, 9.527], [2.11, 1.643, 12.253], [4.376, 4.826, 8.216], [2.596, 1.326, 13.836], [5.657, 5.727, 11.654], [1.254, 0.963, 14.671], [0.648, 4.469, 9.59], [0.984, 4.418, 7.973], [2.766, 1.532, 9.675], [4.266, 2.902, 11.521], [9.368, 2.627, 7.466], [9.06, 9.093, 13.532], [7.318, 6.586, 5.311], [1.026, 5.926, 5.716], [5.529, 4.662, 5.856], [1.995, 9.951, 19.244], [4.412, 6.507, 21.543], [6.9, 1.26, 23.302], [4.412, 10.006, 21.545], [7.14, 3.255, 19.291], [6.942, 6.507, 21.346], [1.695, 6.503, 21.367], [9.058, 1.343, 15.807], [6.899, 4.758, 23.3], [4.1, 1.253, 23.363], [5.997, 1.294, 19.701], [9.339, 8.255, 23.366], [1.654, 4.753, 23.323], [6.9, 8.263, 23.296], [9.669, 3.0, 21.551], [8.205, 4.915, 19.234], [6.943, 9.824, 19.143], [7.434, 2.46, 16.02], [8.139, 7.751, 16.506], [8.506, 2.462, 18.143], [5.575, 4.752, 19.616], [6.941, 10.014, 21.342], [2.951, 6.504, 22.946], [0.853, 7.765, 13.277], [1.666, 6.75, 19.241], [7.61, 6.12, 15.546], [10.787, 1.252, 21.846], [9.991, 1.188, 17.614], [8.192, 10.005, 22.93], [3.17, 1.126, 19.697], [1.696, 10.005, 21.365], [3.175, 0.009, 17.432], [0.998, 4.695, 19.615], [2.951, 3.002, 22.946], [10.961, 8.389, 19.746], [10.784, 4.752, 21.848], [5.788, 8.214, 19.688], [8.192, 6.504, 22.933], [2.951, 10.004, 22.947], [9.669, 10.003, 21.549], [10.843, 6.836, 17.758], [0.5, 1.233, 19.676], [6.944, 3.003, 21.343], [1.836, 2.809, 19.274], [6.472, 2.506, 14.368], [0.86, 2.646, 17.548], [8.192, 3.001, 22.932], [4.099, 8.254, 23.362], [5.53, 4.756, 21.827], [4.699, 4.691, 17.654], [6.971, 6.541, 19.207], [1.696, 2.998, 21.364], [4.415, 3.005, 21.547], [9.641, 8.436, 17.685], [4.517, 1.262, 18.166], [6.288, 5.951, 17.339], [5.53, 8.258, 21.824], [5.532, 1.256, 21.826], [5.965, 2.972, 17.479], [1.655, 8.255, 23.323], [9.338, 4.751, 23.364], [8.208, 4.252, 15.919], [10.785, 8.254, 21.848], [2.95, 8.249, 19.148], [3.533, 3.129, 18.195], [8.256, 7.993, 19.137], [1.656, 1.256, 23.323], [9.342, 1.251, 23.365], [2.95, 5.846, 17.755], [9.669, 6.504, 21.554], [4.098, 4.756, 23.361], [5.968, 10.457, 17.543], [6.073, 1.179, 11.769], [2.023, 9.549, 15.783], [0.666, 9.97, 17.614], [3.515, 2.474, 14.398], [10.463, 8.628, 15.632], [10.142, 4.64, 17.371], [2.227, 9.293, 11.997], [8.712, 10.259, 18.315], [0.981, 5.407, 13.36], [3.265, 10.284, 13.813], [9.36, 6.493, 14.347], [4.913, 4.042, 13.703], [5.075, 8.389, 14.492], [9.753, 1.231, 13.384], [3.058, 7.501, 15.633], [8.185, 2.35, 11.745], [6.117, 6.132, 14.382], [1.434, 5.332, 15.509]]}, "notes_on_the_results": {"known_limit": "Where our DFT code holds a lanthanide's 4f shell in the core, it uses pslibrary's PAW files with an added f projector. That projector was set by agreement with VASP, so a repeat in VASP isn't wholly independent. "}, "run_times": ["melt and quench of 2 cells with the learned potential PET-MAD, 64 runs (162 atoms): 2,085 to 5,682 s each on 4 vCPUs (AMD EPYC, Intel Xeon).", "r²SCAN relaxation in our DFT code, 128 runs (162 atoms): 158 to 825 s each on 16 vCPUs (AMD EPYC, Intel Xeon).", "HSE06 single point in our DFT code, 4 runs (162 atoms): 717 to 1,024 s each on 16 vCPUs (Intel Xeon)."]}